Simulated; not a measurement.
{"material": "amorphous SiO₂/largely crystalline HfO₂ with an oxide layer of Eu, at 3.6×10¹⁴ cations/cm²", "family": "thinner and thicker dipole layers between amorphous silica and largely crystalline hafnia", "design": {"dopant": "Eu", "codopant": null, "share": 50, "cations": 4}, "added_cations_1e14_per_cm2": {"Eu": 3.63}, "method": "Learned potentials made this structure. NEP89 quenched the two films, and PET-MAD relaxed them, and then, with every mass set to 25 u, melted the middle of the stack at 5000 K, held it at 3200 K for 4.5 ps, cooled it to 1400 K in 9 ps and then to 100 K, and relaxed it. r²SCAN in VASP at 420 eV (PAW, Γ point, dipole correction) then relaxed it for up to 12 steps, towards 0.12 eV/Å. Atoms tagged 0 stayed where the potentials put them, and those tagged 2 moved as one body. A threshold shift is the vacuum step of a blank, which is the same stack with a layer of HfO₂, less this stack's. The learned potential is poor for open 4f shells, so it melted Y in place of Eu, and only the DFT relaxation tells the two apart. There Eu is trivalent, with its 4f electrons held in the core, so their levels are left out of the gap. Our DFT code has no PAW file of Eu, Gd or Yb with 4f in the core, so VASP calculated these cells. The undoped ones are our DFT code's. The blank's layer has as many cations as this one. What HSE06 adds to the blank is taken from a blank with eight. No cell was tested for whether bonds still join the silica to the hafnia.", "check_against_measurements": "At this dose the method failed its check. With La, Al and Y, mean shifts from the blank were 0.165 V off, where predicting no shift gives 0.166, though the three came out in the measured order. From the stack with no layer, which wasn't the check's zero, they were 0.05 V off. The measured values were interpolated or scaled from other doses, and the other elements and quantities are unchecked at this one. No measured shift was compared for Eu.", "limits": "There is no silicon channel, gate metal or fixed charge, and the layer was put at the interface by hand. The potentials have no explicit long-range electrostatics. PET-MAD's energies favour large dipoles more than r²SCAN's do, so it probably exaggerates differences between layers. The slab's free faces can set its gap. The melt's height is fixed by an assumed volume for each oxide, which the added thickness mostly repeats.", "note": "This is one small glass. Its step scatters from glass to glass by 0.6 to 1.2 V, depending on the layer, so only the mean of many is a prediction. A state's shares are of its weight inside VASP's PAW spheres, and another division would give other shares.", "zero_of_the_shifts": "The blank only adds HfO₂ to HfO₂, which should shift nothing, yet its vacuum step lies 0.21 ± 0.05 V from that of the stack with no layer, for an unknown cause. So the zero of these shifts is unsure by about that much, and those from the blank were mostly more negative than the measured ones.", "threshold_shift_of_all_cells_V": {"mean": -0.26, "standard_error": 0.078, "cells": 127, "mean_from_the_stack_with_no_layer": -0.049}, "r2SCAN": {"vacuum_step_hafnia_less_silica_eV": -1.463, "slab_gap_eV": 4.341, "highest_filled_state_shares": {"Si": 0.01, "O": 0.96, "Hf": 0.01, "Eu": 0.02}, "lowest_empty_state_shares": {"Si": 0.0, "O": 0.16, "Hf": 0.8, "Eu": 0.04}, "threshold_shift_V": -0.362, "largest_force_left_eV_per_angstrom": 0.096, "dopants": {"Eu": {"effective_coordination_number": 5.37, "oxygen_bond_angstrom": 2.344, "share_of_its_oxygens_on_Si": 0.47, "share_of_its_oxygens_on_Hf": 0.68}}, "Si_O_Si_bridges": 43, "oxygens_on_one_Si": 10, "O_O_bonds": 0}, "structure_from_the_learned_potentials": {"cell_angstrom": [10.5, 10.5, 28.0], "elements": "Si O Si O O O O O O Si O O Si O O O Si O O O Si O O O Si O O O O O Si O Si Si Si Si Si Si O O O O O Si Si O O O Si O O Si O Si Si O O Si O Si O O O O Si O O O O O Si O O Hf O O O O O O O O Hf Hf O Hf O O Hf O O O O O O O O O Hf Hf Hf Hf Hf Hf Hf O Hf O O O O O Hf Hf Hf Hf O O O Hf O O O Hf O O O Hf O O O O O Hf Hf O O O O Hf O Hf O O O O Eu O O O Eu O Eu Eu", "tags": "0010100110000100011111110000010100001110001101101101011001100100011011102112212211121121212121122212121112211112112122112222112222121221121212211111111111", "positions_angstrom": [[4.132, 8.754, 6.181], [2.688, 8.373, 5.479], [0.585, 0.677, 11.904], [7.721, 10.191, 6.542], [8.239, 8.689, 12.564], [3.812, 10.216, 6.789], [1.936, 1.716, 6.299], [5.44, 4.556, 11.049], [5.823, 9.067, 11.387], [5.612, 3.394, 6.893], [0.353, 2.418, 8.389], [10.269, 0.332, 6.895], [8.254, 7.881, 8.716], [9.184, 2.556, 10.564], [8.756, 3.938, 8.151], [3.432, 5.638, 8.599], [9.342, 2.672, 8.983], [1.573, 1.31, 10.767], [1.293, 5.344, 12.702], [3.989, 2.51, 10.549], [6.956, 9.682, 12.43], [6.581, 2.265, 10.512], [9.446, 5.2, 11.629], [1.307, 6.173, 10.142], [0.407, 1.832, 6.851], [3.043, 1.366, 8.569], [9.001, 9.326, 8.699], [4.945, 4.82, 6.47], [0.233, 7.231, 5.8], [10.122, 10.007, 11.228], [9.237, 6.753, 6.239], [3.482, 7.795, 10.227], [8.638, 3.799, 6.524], [2.546, 6.866, 9.224], [3.883, 5.871, 7.044], [1.753, 7.31, 6.326], [0.393, 6.007, 11.522], [8.432, 4.688, 12.857], [3.7, 10.336, 10.713], [9.83, 2.774, 6.024], [2.514, 5.866, 6.149], [5.71, 3.415, 8.497], [10.483, 1.878, 12.785], [2.191, 0.12, 14.368], [7.04, 8.724, 6.323], [5.034, 3.586, 13.584], [1.535, 10.348, 12.945], [8.46, 1.379, 8.505], [5.378, 3.23, 10.103], [7.667, 0.575, 11.945], [4.424, 7.41, 7.069], [9.386, 8.546, 11.447], [5.634, 8.903, 5.519], [5.477, 4.893, 12.657], [7.869, 2.08, 11.44], [9.16, 6.843, 7.862], [8.917, 5.226, 5.811], [3.072, 1.218, 10.171], [8.525, 7.661, 10.301], [3.354, 1.25, 7.0], [6.888, 8.104, 7.845], [0.076, 7.555, 11.954], [7.098, 3.296, 6.228], [4.581, 2.198, 6.489], [8.854, 0.055, 7.655], [3.762, 0.749, 14.348], [7.904, 3.153, 12.631], [1.863, 7.658, 7.946], [6.993, 5.459, 13.0], [4.457, 6.025, 13.118], [4.17, 8.891, 11.309], [8.114, 7.74, 5.576], [9.327, 1.497, 22.467], [6.996, 1.424, 17.179], [0.297, 4.969, 18.557], [6.518, 1.494, 22.517], [9.328, 4.999, 22.464], [8.257, 8.529, 18.905], [1.588, 3.246, 20.705], [4.083, 8.495, 22.468], [5.48, 2.768, 16.317], [8.338, 6.947, 16.867], [1.72, 8.526, 17.123], [0.122, 10.244, 22.093], [8.141, 3.091, 16.833], [4.409, 3.223, 18.405], [4.078, 1.502, 22.463], [5.541, 8.48, 18.697], [7.955, 1.496, 20.994], [2.976, 1.5, 18.901], [4.119, 6.745, 20.508], [5.735, 10.162, 16.749], [9.334, 8.497, 22.467], [2.245, 9.071, 15.025], [2.994, 8.445, 18.77], [4.075, 4.999, 22.468], [6.517, 4.995, 22.518], [4.113, 3.252, 20.508], [3.941, 2.795, 14.988], [5.372, 6.746, 22.094], [7.041, 8.529, 17.294], [2.707, 4.997, 20.992], [9.548, 3.302, 18.336], [9.688, 6.715, 18.364], [4.414, 6.764, 18.228], [6.838, 3.246, 20.704], [0.125, 6.746, 22.089], [8.26, 5.005, 18.736], [5.544, 1.509, 18.61], [8.186, 1.483, 18.853], [0.538, 10.238, 16.914], [9.364, 3.245, 20.51], [1.767, 5.003, 17.069], [1.635, 1.464, 17.255], [7.955, 4.996, 20.993], [4.394, 10.24, 18.447], [9.367, 10.244, 20.51], [1.268, 4.996, 22.515], [8.232, 10.259, 16.917], [9.634, 10.234, 18.415], [1.268, 1.495, 22.521], [6.524, 8.497, 22.519], [6.841, 10.245, 20.701], [5.368, 3.246, 22.091], [5.479, 4.947, 18.152], [3.098, 6.795, 16.66], [6.843, 6.747, 20.707], [5.375, 10.244, 22.092], [1.591, 10.246, 20.705], [4.118, 10.243, 20.51], [0.262, 8.461, 18.609], [9.368, 6.747, 20.507], [3.049, 3.082, 16.939], [2.71, 8.497, 20.994], [2.704, 1.496, 20.994], [3.069, 10.332, 16.991], [3.004, 5.019, 18.74], [1.594, 6.748, 20.699], [0.637, 6.726, 16.754], [0.118, 3.245, 22.094], [1.613, 1.488, 15.114], [7.96, 8.496, 20.995], [1.275, 8.494, 22.516], [0.477, 3.308, 16.687], [0.183, 1.561, 18.642], [2.463, 4.449, 14.969], [2.642, 6.626, 13.814], [3.705, 8.55, 12.835], [6.363, 9.838, 13.904], [5.738, 7.131, 16.536], [0.478, 3.433, 14.18], [9.223, 4.685, 14.262], [4.677, 9.26, 14.878], [7.129, 5.12, 16.697]]}, "structure_after_r2SCAN": {"cell_angstrom": [10.5, 10.5, 28.0], "elements": "Si O Si O O O O O O Si O O Si O O O Si O O O Si O O O Si O O O O O Si O Si Si Si Si Si Si O O O O O Si Si O O O Si O O Si O Si Si O O Si O Si O O O O Si O O O O O Si O O Hf O O O O O O O O Hf Hf O Hf O O Hf O O O O O O O O O Hf Hf Hf Hf Hf Hf Hf O Hf O O O O O Hf Hf Hf Hf O O O Hf O O O Hf O O O Hf O O O O O Hf Hf O O O O Hf O Hf O O O O Eu O O O Eu O Eu Eu", "tags": "0010100110000100011111110000010100001110001101101101011001100100011011102112212211121121212121122212121112211112112122112222112222121221121212211111111111", "positions_angstrom": [[4.132, 8.754, 6.181], [2.688, 8.373, 5.479], [0.653, 0.599, 11.834], [7.721, 10.191, 6.542], [8.329, 8.678, 12.493], [3.812, 10.216, 6.789], [1.936, 1.716, 6.299], [5.426, 4.704, 10.967], [5.923, 9.056, 11.253], [5.612, 3.394, 6.893], [0.353, 2.418, 8.389], [10.269, 0.332, 6.895], [8.254, 7.881, 8.716], [9.229, 2.592, 10.563], [8.756, 3.938, 8.151], [3.432, 5.638, 8.599], [9.342, 2.672, 8.983], [1.625, 1.333, 10.747], [1.299, 5.227, 12.6], [4.024, 2.554, 10.54], [7.054, 9.674, 12.303], [6.622, 2.427, 10.598], [9.434, 5.184, 11.596], [1.306, 6.174, 10.107], [0.407, 1.832, 6.851], [3.043, 1.366, 8.569], [9.001, 9.326, 8.699], [4.945, 4.82, 6.47], [0.233, 7.231, 5.8], [10.231, 9.925, 11.128], [9.237, 6.753, 6.239], [3.516, 7.819, 10.15], [8.638, 3.799, 6.524], [2.546, 6.866, 9.224], [3.883, 5.871, 7.044], [1.753, 7.31, 6.326], [0.401, 5.953, 11.468], [8.465, 4.685, 12.838], [3.798, 10.372, 10.647], [9.83, 2.774, 6.024], [2.514, 5.866, 6.149], [5.71, 3.415, 8.497], [10.483, 1.719, 12.759], [2.496, 0.028, 14.121], [7.04, 8.724, 6.323], [5.075, 3.547, 13.342], [1.673, 10.27, 12.79], [8.46, 1.379, 8.505], [5.395, 3.312, 10.099], [7.749, 0.559, 11.799], [4.424, 7.41, 7.069], [9.478, 8.492, 11.394], [5.634, 8.903, 5.519], [5.478, 4.95, 12.59], [7.933, 2.107, 11.448], [9.16, 6.843, 7.862], [8.917, 5.226, 5.811], [3.124, 1.251, 10.157], [8.603, 7.601, 10.276], [3.354, 1.25, 7.0], [6.888, 8.104, 7.845], [0.134, 7.49, 11.976], [7.098, 3.296, 6.228], [4.581, 2.198, 6.489], [8.854, 0.055, 7.655], [4.055, 0.597, 14.04], [8.04, 3.114, 12.706], [1.863, 7.658, 7.946], [7.016, 5.421, 13.014], [4.538, 6.087, 13.178], [4.257, 8.908, 11.189], [8.114, 7.74, 5.576], [9.737, 1.457, 22.084], [7.321, 1.364, 16.81], [0.646, 4.927, 18.2], [6.928, 1.455, 22.134], [9.738, 4.959, 22.082], [8.627, 8.494, 18.536], [1.998, 3.206, 20.323], [4.493, 8.456, 22.085], [5.734, 2.566, 15.952], [8.707, 6.944, 16.491], [2.058, 8.49, 16.856], [0.532, 10.204, 21.711], [8.46, 3.019, 16.471], [4.811, 3.19, 18.024], [4.488, 1.462, 22.08], [5.924, 8.397, 18.336], [8.365, 1.457, 20.612], [3.374, 1.44, 18.54], [4.529, 6.705, 20.126], [6.09, 10.116, 16.478], [9.744, 8.458, 22.085], [2.43, 8.992, 14.802], [3.382, 8.408, 18.436], [4.485, 4.96, 22.086], [6.927, 4.955, 22.136], [4.523, 3.213, 20.126], [4.135, 2.594, 14.729], [5.782, 6.706, 21.711], [7.42, 8.509, 16.933], [3.117, 4.957, 20.61], [9.854, 3.25, 17.987], [10.033, 6.657, 17.993], [4.806, 6.711, 17.854], [7.248, 3.206, 20.322], [0.535, 6.706, 21.707], [8.642, 4.974, 18.361], [5.93, 1.486, 18.284], [8.558, 1.437, 18.48], [0.901, 10.224, 16.625], [9.774, 3.205, 20.128], [2.115, 4.94, 16.773], [1.98, 1.42, 16.997], [8.365, 4.957, 20.611], [4.782, 10.197, 18.095], [9.777, 10.205, 20.127], [1.678, 4.957, 22.133], [8.588, 10.223, 16.559], [9.973, 10.209, 18.057], [1.678, 1.455, 22.138], [6.934, 8.458, 22.137], [7.251, 10.205, 20.319], [5.777, 3.207, 21.709], [5.826, 4.905, 17.628], [3.459, 6.818, 16.314], [7.253, 6.708, 20.325], [5.785, 10.205, 21.71], [2.001, 10.207, 20.323], [4.528, 10.203, 20.128], [0.598, 8.408, 18.259], [9.778, 6.708, 20.125], [3.361, 3.056, 16.644], [3.12, 8.458, 20.611], [3.114, 1.457, 20.612], [3.427, 10.255, 16.66], [3.408, 4.999, 18.392], [2.004, 6.708, 20.317], [1.006, 6.675, 16.386], [0.528, 3.205, 21.711], [2.014, 1.477, 14.849], [8.37, 8.457, 20.612], [1.685, 8.455, 22.134], [0.78, 3.214, 16.421], [0.538, 1.521, 18.351], [2.583, 4.432, 14.768], [2.585, 6.66, 13.757], [3.805, 8.527, 12.689], [6.518, 9.817, 13.788], [6.077, 7.184, 16.107], [0.576, 3.383, 14.054], [9.228, 4.779, 14.263], [4.912, 8.902, 14.732], [7.539, 5.112, 16.062]]}, "run_times": ["melt and quench of 2 cells with the learned potential PET-MAD, 64 runs (154 atoms): 1,886 to 5,614 s each on 4 vCPUs (AMD EPYC, Intel Xeon).", "r²SCAN relaxation in VASP, 127 runs (154 atoms): 874 to 3,984 s each on 16 vCPUs (AMD EPYC, Intel Xeon).", "HSE06 single point in VASP, 4 runs (154 atoms): 1,485 to 1,872 s each on 16 vCPUs (AMD EPYC, Intel Xeon)."]}